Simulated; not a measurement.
{"property": "adsorption energy", "adsorbate": "CHF3", "adsorbate_name": "trifluoromethane", "adsorbate_formula": "CHF3", "surface": "bare bixbyite Y₂O₃(111)", "series": ["Adsorption of the fluoromethanes on bare bixbyite Y₂O₃(111), changing the number of F", "Adsorption of compounds of C on bare bixbyite Y₂O₃(111), changing the ligands", "Adsorption of CHF3 on bare oxides, changing the oxide", "Adsorption of CHF3 on bixbyite Y₂O₃(111), changing how the surface is ended"], "definition": "The energy of the slab with one adsorbate, less those of the relaxed clean slab and the free adsorbate, so that a negative one means binding. It has no zero-point, thermal or spin–orbit term.", "method": "Plane-wave PAW DFT, with a dipole correction and Gaussian smearing of 0.01 eV, extrapolated to none. r²SCAN+rVV10 relaxed the slabs at a cutoff of 570 eV with the Γ point. rev-vdW-DF2, RPBE-D3, HSE06-D3 and ωB97M-V are self-consistent single points on those structures, at 510 eV (570 for ωB97M-V). D3 is the dftd3 library's, with zero damping for RPBE and Becke–Johnson damping for HSE06. The free adsorbate is in a box, at Γ. The DFT code's cutoffs are the middle of a smooth edge, and its single points have its search for lower electronic states. The slab's runs have no spin, and that with the adsorbate was tested for a magnetic state.", "slab": "The slab was cut from the bulk crystal, with 3 trilayers, of which the lowest is held. Its back is bare and relaxed. Its cell has 72 O and 48 Y, and one adsorbate on one side, which is 0.52 per nm².", "search": "The learned potential PET-MAD with D3 and another learned potential proposed poses from 208 starts and 48 further moves. DFT took a few steps in 10 trials, and went on to relax 4. The search was for the whole molecule, and didn't look for its reactions, whose products may lie much lower. Starts were put in contact, so a barrier may lie between the gas and a structure here.", "known_errors": "Against 25 measured energies of small molecules on bare MgO, TiO₂ and ZnO, r²SCAN+rVV10 passed our check. It missed them by 0.12 eV on average (20% of their mean), always binding too strongly, and changes between like cases by 0.08 eV (23%). The other methods' errors in the energies were 9% in rev-vdW-DF2, 17% in RPBE-D3, 24% in HSE06-D3 and 19% in ωB97M-V. None of those adsorbates had F, so this case counts as unchecked. In 76 adsorptions of molecules on silicon and, less often, its oxide and nitride, mostly weak ones, the mean differences from our values corrected to CCSD(T) were 8% (0.05 eV) for r²SCAN+rVV10, 10% for rev-vdW-DF2, 12% for ωB97M-V, 15% for RPBE-D3 and 17% for HSE06-D3. In 70 random cases, two searches that were at least as thorough as this one differed by over 0.05 eV in five (by up to 1.2 eV, or about 50%), and in a sixth only one of them found a minimum with the molecule whole. So a lower structure is missed in a few per cent or more. In 25 cases, 1.3 to 2 times the area moved the energy by 0.02 eV on average (1%), and 0.19 at most. In 27 cases on nine crystalline faces, a slab half as thick again moved it by 0.01 eV on average (1%) and 0.08 at most, but on rutile TiO₂(110) the thickness moved it by up to 0.3 eV (12%).", "adsorption_energy_eV": {"r²SCAN+rVV10": -0.77, "rev-vdW-DF2": -0.62, "RPBE-D3": -0.49, "HSE06-D3": -0.67, "ωB97M-V": -0.78}, "agreement": "The 5 functionals agree on the sign. They span 0.29 eV, or 38% of r²SCAN+rVV10's value.", "log10_of_the_desorption_rate_per_s": {"about": "Only an estimate, which takes the binding energy for the barrier. Its prefactor of 1e16 per second is assumed, and could be off by two or three powers of ten. Each 0.1 eV of error in the energy is about another, and r²SCAN+rVV10 mostly binds too strongly, so the true rate is probably higher, and may lie outside the range. A reaction may come first.", "150 °C": {"r²SCAN+rVV10": 7, "range_over_the_functionals": [7, 10]}, "300 °C": {"r²SCAN+rVV10": 9, "range_over_the_functionals": [9, 12]}}, "in_r²SCAN+rVV10": {"geometry": {"about": "A bond here is a distance within 0.4 Å of the sum of two covalent radii, or 0.3 Å with H.", "binding": "2 of its F are each bonded to 1 Y of the surface.", "bonds_to_the_surface": {"adsorbate F (which had bonds to 1 C) to surface Y (which had bonds to 5 O)": {"ang": [2.61, 2.67], "bond_index_ICOBI": [0.12, 0.11]}}, "height_of_its_lowest_F_over_the_outermost_O_ang": 1.28, "its_most_changed_bonds_free_and_adsorbed_ang": {"C–F": [[1.338, 1.371], [1.338, 1.364], [1.339, 1.316]], "C–H": [[1.091, 1.095]]}, "largest_move_in_the_slab_but_for_H_ang": {"O": 0.05}, "shortest_distance_to_its_periodic_images_ang": 12.88}, "parts_of_the_energy_eV": {"straining_the_slab": 0.04, "straining_the_adsorbate": 0.06, "joining_the_two_in_those_shapes": -0.87}, "rVV10's_term_within_the_whole_eV": -0.2, "bader_charges_e": {"net_on_the_adsorbate's_atoms": -0.04, "at_its_closest_bonds_before_and_after": {"adsorbate F (which had bonds to 1 C)": [-0.67, -0.69], "surface Y (which had bonds to 5 O)": [2.18, 2.19]}}, "dipole_of_the_free_adsorbate_debye": 1.56, "shift_of_the_vacuum_level_on_adsorption_eV": -0.06, "vibrations": {"about": "Harmonic and unscaled. The slab is fixed but for atoms bonded to the adsorbate (unless 6.5 or more times as heavy as their partner), so some modes are partly the slab's. The zero-point change is with all of it fixed. The adsorbed list has only modes with over 12% of their kinetic energy on the adsorbate. Modes against the surface are rough, and those under 100 cm⁻¹ aren't listed.", "free_per_cm": [3102, 1376, 1375, 1133, 1128, 1125, 696, 503, 503], "adsorbed_per_cm": [3067, 1403, 1332, 1178, 1047, 1000, 688, 505, 497, 128, 109], "change_of_zero_point_energy_on_adsorption_eV": 0.02}, "other_relaxed_structures": [{"binding": "2 of its F are each bonded to 1 Y of the surface.", "closest_bonds": ["adsorbate F (which had bonds to 1 C) to surface Y (which had bonds to 5 O), 2.77 Å", "adsorbate F (which had bonds to 1 C) to surface Y (which had bonds to 5 O), 2.80 Å"], "energy_from_the_same_zero_eV": -0.64}], "structure": {"about": "In Å, from the slab's nearest atom, with z along the outward normal.", "cell_ang": [[14.966, 0.0, 0.0], [-7.483, 12.961, 0.0], [0.0, 0.0, 25.0]], "adsorbate": ["C 0.67 2.46 1.78", "H -0.04 1.69 1.47", "F 0.38 3.69 1.26", "F 1.91 2.15 1.27", "F 0.80 2.60 3.08"], "nearest_atoms_of_the_slab": ["O 0.00 0.00 0.00", "Y 1.87 0.74 -0.93", "Y -0.33 4.18 -1.26", "O -2.05 3.05 -0.49", "Y -1.65 0.98 -1.12", "O 3.39 2.27 -1.69", "O 1.65 5.20 -1.42", "O 0.34 2.14 -1.83", "O 3.81 -0.18 -0.37", "Y 3.84 4.41 -1.07"]}}, "orbital_levels_from_the_vacuum_eV": {"about": "A thin slab's edges differ from a thick crystal's, and may be those of either face. An empty level within 1.2 eV of the vacuum is left out.", "r²SCAN+rVV10": {"clean_slab_over_the_whole_zone": {"highest_filled": -5.7, "lowest_empty": -2.19}, "free_adsorbate": {"highest_filled": -9.95}, "with_the_adsorbate_on_the_mesh": {"highest_filled": -5.64, "lowest_empty": -2.1, "shares_of_those_on_the_adsorbate": [0.0, 0.02]}}, "HSE06": {"clean_slab_over_the_whole_zone": {"highest_filled": -6.37, "lowest_empty": -1.99}, "free_adsorbate": {"highest_filled": -11.04}, "with_the_adsorbate_on_the_mesh": {"highest_filled": -6.32, "lowest_empty": -1.9, "shares_of_those_on_the_adsorbate": [0.0, 0.02]}}}, "runs_below": "They are those on the slab with its adsorbate, and any that ran out of memory. The references' had like inputs, and are left out with their warnings. The first steps were stopped after six on purpose, which the DFT code can call a failure.", "run_times": ["relaxations with a learned potential, and not DFT (125 atoms): 34 s on one shared H100.", "search for poses with the learned potential PET-MAD-S 1.6.0 and D3 (125 atoms): 1,382 s on 16 vCPUs (AMD EPYC).", "r²SCAN+rVV10 first steps from several poses in the DFT code, 3 runs (125 atoms): 469 to 910 s each on 8 vCPUs (AMD EPYC, Intel Xeon).", "r²SCAN+rVV10 relaxation, 3 runs (125 atoms): 142 to 741 s each on 8 vCPUs (AMD EPYC, Intel Xeon).", "r²SCAN+rVV10 forces at displaced structures, for vibrations, in the DFT code (125 atoms): 1,372 s on 8 vCPUs (AMD EPYC).", "run in the DFT code that needed more memory, 3 runs: 156 to 701 s each on 8 vCPUs (AMD EPYC, Intel Xeon).", "r²SCAN+rVV10 single point, 2 runs (125 atoms): 205 to 264 s each on 16 vCPUs (Intel Xeon).", "rev-vdW-DF2 and RPBE single points (125 atoms): 106 s on 8 vCPUs (Intel Xeon).", "HSE06 single point (125 atoms): 550 s on 8 vCPUs (AMD EPYC).", "ωB97M-V single point (125 atoms): 1,424 s on 16 vCPUs (Intel Xeon)."]}